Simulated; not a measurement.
{"material": "amorphous Nb₀.₇Ga₀.₃O₂.₂ on Si", "family": "amorphous insulators on silicon, germanium and other cubic channels", "design": {"channel": "Si", "host": "Nb", "guest": "Ga", "share": 0.3, "nitrogen": 0}, "what": "one periodic stack of amorphous Nb₀.₇Ga₀.₃O₂.₂ and Si(001), with two interfaces", "formula": "Ga11Nb25O95Si88", "method": "A stack is periodic, with two abrupt interfaces on Si(001), and has no native oxide, interlayer, hydrogen or fixed charge. The insulator has just enough extra anions to take the electrons of the faces' cut bonds. The insulator was melted and quenched between the faces by the learned potential PET-MAD, with every mass set to 25 u, under restraints that keep the channel whole, its back bonds free of anions, the anions apart and the film unpolarised. Then r²SCAN relaxed it for up to about eight steps at one k-point, with the channel's inner planes held, and lined up the two sides by the potentials at their atoms. The insulator's edges are medians over 6 cells of the glass alone, which PET-MAD quenched and r²SCAN relaxed. They are from PBE0 with 1/ε∞ of exact exchange, in one snapshot of PET-MAD's zero-point and 300 K vibrations. The channel's edges are HSE06's at r²SCAN's lattice, with the valence edge raised as spin–orbit coupling raises r²SCAN's. The code is our DFT code, but for the channel's lattice and spin–orbit shift and the glass's ε∞, which are VASP's.", "check_against_measurements": {"summary": "This method failed its check, against internal photoemission from one group on 12 channels and photoemission from seven groups on silicon. Between channels, a change in the insulator's conduction edge over the channel's valence edge was 0.68 eV off (root mean square), where 0.5 was allowed and predicting no change gives 0.70. A change of insulator was 0.69 eV off for electrons, against 0.64, and 0.87 for holes, against 0.92. Without silica, both were about twice as far off as predicting no change. Against internal photoemission, the conduction edges of insulators other than silica lay 0.5 eV too low on silicon, on average, and 0.5 eV too high on germanium. Barriers for holes were 0.7 eV too high on average, and Al₂O₃'s and HfO₂'s on silicon 0.9 to 2.3 eV too high. Nine of the alloy channels weren't compared, SiGe among them. The channel's gap, which the barrier for electrons subtracts, is unchecked, as are the density, the permittivity and the bonds.", "properties": {}}, "caveats": ["The potential feels no long-range field, and it sets where the ions near the interface end up, and so the interface's dipole. Melting eight pairs again in r²SCAN moved their mean barriers by up to 0.7 eV, and the standard errors leave that out.", "A stack has a gap if r²SCAN gives it over 0.3 eV at its one k-point. The others are averaged in, and the mean is unsound if they are the majority.", "By our own rule, a cell is partly crystallised if its cations' strongest Bragg peak is over half a perfect crystal's. Glassy ones have 0.15 to 0.4 of it, and some lie between.", "The hybrid's gaps of these glasses can miss those of real films by about 2 eV either way. Silica's is 9.9 eV against a measured 8.9 (Afanas'ev and Stesmans, 2000)."], "this_stack": {"electron_barrier_ev": 0.309, "hole_barrier_ev": 4.242, "r2scan_gap_at_one_k_point_ev": 0.212}, "mean_of_all_stacks": {"electron_barrier_ev": 0.532, "hole_barrier_ev": 4.018, "percent_with_a_gap": 50.0}, "partly_crystallised": false, "strongest_bragg_peak_of_the_cations": 0.188, "mean_atom_of_the_channel_faces": {"bonds_to_insulator_anions": 2.0, "bonds_to_insulator_cations": 0.0, "bonds_along_the_face": 0.0, "share_with_under_four_bonds": 0.0}, "largest_force_left_ev_angstrom": 0.153, "quench_ps": 14.7, "structure_from_learned_potential": {"lattice_angstrom": [[10.88, 0.0, 0.0], [0.0, 10.88, 0.0], [0.0, 0.0, 33.737]], "sites_fractional": [["Si", 0.024, 0.0188, 0.4078], ["Si", 0.2323, 0.232, 0.4079], ["Si", 0.0092, 0.5224, 0.4088], ["Si", 0.2229, 0.723, 0.4035], ["Si", 0.5117, 0.0256, 0.3941], ["Si", 0.7226, 0.2214, 0.4005], ["Si", 0.5114, 0.5088, 0.4027], ["Si", 0.7101, 0.7257, 0.4046], ["Si", 0.1188, 0.376, 0.368], ["Si", 0.366, 0.1363, 0.3601], ["Si", 0.1213, 0.8731, 0.3648], ["Si", 0.369, 0.619, 0.3634], ["Si", 0.6238, 0.3728, 0.362], ["Si", 0.8758, 0.1174, 0.3648], ["Si", 0.6189, 0.8703, 0.3612], ["Si", 0.8693, 0.6269, 0.3664], ["Si", 0.9982, 0.2496, 0.3248], ["Si", 0.247, 0.9973, 0.323], ["Si", 0.9948, 0.7502, 0.3241], ["Si", 0.2446, 0.4938, 0.3238], ["Si", 0.4985, 0.2532, 0.3211], ["Si", 0.7513, 0.9957, 0.323], ["Si", 0.4927, 0.7453, 0.3222], ["Si", 0.7513, 0.5, 0.3234], ["Si", 0.125, 0.125, 0.2822], ["Si", 0.375, 0.375, 0.2822], ["Si", 0.125, 0.625, 0.2822], ["Si", 0.375, 0.875, 0.2822], ["Si", 0.625, 0.125, 0.2822], ["Si", 0.875, 0.375, 0.2822], ["Si", 0.625, 0.625, 0.2822], ["Si", 0.875, 0.875, 0.2822], ["Si", 0.0, 0.0, 0.2419], ["Si", 0.25, 0.25, 0.2419], ["Si", 0.0, 0.5, 0.2419], ["Si", 0.25, 0.75, 0.2419], ["Si", 0.5, 0.0, 0.2419], ["Si", 0.75, 0.25, 0.2419], ["Si", 0.5, 0.5, 0.2419], ["Si", 0.75, 0.75, 0.2419], ["Si", 0.125, 0.375, 0.2015], ["Si", 0.375, 0.125, 0.2015], ["Si", 0.125, 0.875, 0.2015], ["Si", 0.375, 0.625, 0.2015], ["Si", 0.625, 0.375, 0.2015], ["Si", 0.875, 0.125, 0.2015], ["Si", 0.625, 0.875, 0.2015], ["Si", 0.875, 0.625, 0.2015], ["Si", 0.0, 0.25, 0.1612], ["Si", 0.25, 0.0, 0.1612], ["Si", 0.0, 0.75, 0.1612], ["Si", 0.25, 0.5, 0.1612], ["Si", 0.5, 0.25, 0.1612], ["Si", 0.75, 0.0, 0.1612], ["Si", 0.5, 0.75, 0.1612], ["Si", 0.75, 0.5, 0.1612], ["Si", 0.125, 0.125, 0.1209], ["Si", 0.375, 0.375, 0.1209], ["Si", 0.125, 0.625, 0.1209], ["Si", 0.375, 0.875, 0.1209], ["Si", 0.625, 0.125, 0.1209], ["Si", 0.875, 0.375, 0.1209], ["Si", 0.625, 0.625, 0.1209], ["Si", 0.875, 0.875, 0.1209], ["Si", 0.997, 0.0031, 0.08], ["Si", 0.2495, 0.2509, 0.0804], ["Si", 0.002, 0.4998, 0.079], ["Si", 0.2518, 0.7496, 0.0791], ["Si", 0.5008, 0.9982, 0.0791], ["Si", 0.7529, 0.2498, 0.0785], ["Si", 0.5036, 0.4982, 0.0817], ["Si", 0.7494, 0.7517, 0.0802], ["Si", 0.1324, 0.3797, 0.0379], ["Si", 0.3726, 0.1235, 0.04], ["Si", 0.1245, 0.8797, 0.0404], ["Si", 0.3832, 0.6208, 0.0407], ["Si", 0.6304, 0.3819, 0.0395], ["Si", 0.8758, 0.1254, 0.0359], ["Si", 0.6301, 0.8777, 0.0376], ["Si", 0.8783, 0.6301, 0.04], ["Si", 0.0275, 0.2353, 0.9985], ["Si", 0.2252, 0.0217, 0.9984], ["Si", 0.984, 0.7743, 0.9999], ["Si", 0.2853, 0.4797, 0.9973], ["Si", 0.4856, 0.2674, 0.0035], ["Si", 0.7726, 0.9776, 0.9934], ["Si", 0.5242, 0.7276, 0.0003], ["Si", 0.7381, 0.5283, 0.9984], ["O", 0.0502, 0.4731, 0.7959], ["Ga", 0.1928, 0.8561, 0.7355], ["O", 0.1851, 0.3664, 0.5836], ["O", 0.7674, 0.3722, 0.5157], ["O", 0.3611, 0.4951, 0.7524], ["O", 0.6043, 0.5805, 0.6764], ["O", 0.5144, 0.4991, 0.5932], ["Nb", 0.3231, 0.8206, 0.9228], ["O", 0.1185, 0.6235, 0.4177], ["O", 0.0012, 0.259, 0.877], ["O", 0.5858, 0.5546, 0.5135], ["O", 0.4057, 0.109, 0.8135], ["O", 0.1934, 0.2602, 0.8039], ["O", 0.4932, 0.3277, 0.8116], ["O", 0.2615, 0.7407, 0.7014], ["O", 0.9392, 0.3872, 0.7292], ["O", 0.544, 0.2033, 0.9661], ["Nb", 0.5358, 0.1256, 0.5439], ["O", 0.368, 0.6666, 0.894], ["Ga", 0.3865, 0.5094, 0.9144], ["O", 0.4584, 0.4514, 0.4422], ["Nb", 0.2138, 0.1401, 0.6859], ["Nb", 0.2074, 0.194, 0.5915], ["O", 0.2686, 0.5341, 0.953], ["O", 0.5477, 0.9958, 0.5847], ["O", 0.354, 0.1663, 0.7216], ["O", 0.0231, 0.4786, 0.5322], ["Ga", 0.7846, 0.2182, 0.4918], ["O", 0.0985, 0.9972, 0.8369], ["Ga", 0.8887, 0.4848, 0.4992], ["O", 0.0887, 0.4754, 0.6583], ["O", 0.3361, 0.9176, 0.7576], ["O", 0.6752, 0.1106, 0.5138], ["O", 0.8509, 0.7046, 0.9097], ["Nb", 0.4672, 0.761, 0.8474], ["Ga", 0.2451, 0.4405, 0.6387], ["O", 0.2445, 0.5772, 0.603], ["O", 0.9461, 0.477, 0.4491], ["Nb", 0.4169, 0.0635, 0.761], ["O", 0.021, 0.5109, 0.9045], ["O", 0.9793, 0.3059, 0.959], ["O", 0.2871, 0.2642, 0.4509], ["Nb", 0.7052, 0.6305, 0.7237], ["O", 0.5637, 0.8383, 0.8098], ["O", 0.2858, 0.4705, 0.5115], ["O", 0.3609, 0.5598, 0.6655], ["Nb", 0.6948, 0.5829, 0.9091], ["O", 0.9895, 0.976, 0.4528], ["O", 0.8812, 0.8752, 0.9852], ["Nb", 0.0061, 0.6382, 0.7873], ["O", 0.4844, 0.5933, 0.824], ["O", 0.6447, 0.497, 0.7571], ["O", 0.16, 0.8037, 0.8953], ["O", 0.2791, 0.2799, 0.6482], ["Nb", 0.0572, 0.3099, 0.7695], ["O", 0.207, 0.9689, 0.4906], ["Ga", 0.2585, 0.7018, 0.6458], ["O", 0.6397, 0.6394, 0.9825], ["O", 0.9327, 0.7298, 0.5864], ["Nb", 0.0981, 0.8153, 0.5773], ["O", 0.0252, 0.7041, 0.8419], ["Nb", 0.7848, 0.676, 0.5688], ["O", 0.6571, 0.7124, 0.6096], ["Nb", 0.1117, 0.1646, 0.8447], ["O", 0.2676, 0.9497, 0.9583], ["O", 0.539, 0.1639, 0.8855], ["O", 0.1535, 0.6964, 0.543], ["Nb", 0.633, 0.709, 0.4947], ["O", 0.7715, 0.2721, 0.4418], ["O", 0.6221, 0.2623, 0.5774], ["Nb", 0.415, 0.2322, 0.8576], ["O", 0.8508, 0.6303, 0.7684], ["O", 0.9989, 0.93, 0.5455], ["O", 0.0496, 0.7138, 0.961], ["O", 0.7733, 0.2503, 0.9144], ["Nb", 0.3936, 0.9561, 0.6083], ["O", 0.7861, 0.4735, 0.879], ["Nb", 0.0135, 0.677, 0.9057], ["O", 0.2521, 0.9115, 0.578], ["O", 0.7183, 0.0175, 0.951], ["O", 0.073, 0.6135, 0.7316], ["O", 0.1247, 0.2446, 0.7199], ["O", 0.3824, 0.3672, 0.9892], ["O", 0.1389, 0.1428, 0.5438], ["O", 0.7247, 0.7777, 0.45], ["O", 0.1288, 0.1247, 0.4151], ["Ga", 0.3742, 0.6245, 0.7182], ["O", 0.4353, 0.9754, 0.4325], ["Ga", 0.6457, 0.1508, 0.9286], ["O", 0.3669, 0.1339, 0.5829], ["O", 0.7227, 0.7956, 0.7308], ["Ga", 0.5812, 0.8479, 0.7565], ["O", 0.516, 0.6996, 0.7362], ["O", 0.9396, 0.1675, 0.5011], ["O", 0.2554, 0.1628, 0.8746], ["Nb", 0.9821, 0.5175, 0.698], ["O", 0.8166, 0.6331, 0.5125], ["O", 0.4913, 0.3038, 0.5192], ["Nb", 0.0472, 0.037, 0.5054], ["O", 0.3108, 0.7871, 0.8262], ["O", 0.2818, 0.7833, 0.443], ["Ga", 0.1508, 0.8335, 0.8359], ["Nb", 0.5266, 0.6245, 0.6301], ["O", 0.835, 0.5994, 0.6854], ["O", 0.422, 0.8971, 0.8877], ["Nb", 0.497, 0.4763, 0.7862], ["Nb", 0.6231, 0.4113, 0.553], ["O", 0.3691, 0.3809, 0.8801], ["O", 0.6175, 0.1177, 0.4109], ["O", 0.1267, 0.1287, 0.9849], ["O", 0.102, 0.7977, 0.7778], ["O", 0.4416, 0.772, 0.963], ["O", 0.6839, 0.7961, 0.5386], ["O", 0.4354, 0.0337, 0.5105], ["O", 0.6112, 0.6156, 0.4168], ["O", 0.7951, 0.4871, 0.9554], ["O", 0.6153, 0.7046, 0.8804], ["O", 0.1531, 0.9946, 0.707], ["Nb", 0.8996, 0.3583, 0.9114], ["Nb", 0.1774, 0.5156, 0.5495], ["O", 0.3542, 0.0216, 0.655], ["O", 0.5714, 0.0118, 0.7453], ["O", 0.9695, 0.2024, 0.7967], ["O", 0.5541, 0.4967, 0.9221], ["O", 0.1259, 0.1127, 0.6323], ["O", 0.4124, 0.7735, 0.6265], ["Nb", 0.3607, 0.9061, 0.476], ["Ga", 0.3838, 0.3653, 0.4808], ["O", 0.7545, 0.5083, 0.5789], ["O", 0.1209, 0.7867, 0.6312], ["O", 0.4743, 0.7819, 0.4939]]}, "structure_after_r2scan": {"lattice_angstrom": [[10.88, 0.0, 0.0], [0.0, 10.88, 0.0], [0.0, 0.0, 33.737]], "sites_fractional": [["Si", 0.0273, 0.0214, 0.4066], ["Si", 0.2363, 0.2324, 0.4072], ["Si", 0.0163, 0.5231, 0.4074], ["Si", 0.2261, 0.7253, 0.4034], ["Si", 0.5181, 0.0283, 0.3933], ["Si", 0.7257, 0.2255, 0.3996], ["Si", 0.5164, 0.5133, 0.4024], ["Si", 0.7159, 0.7278, 0.4037], ["Si", 0.124, 0.3769, 0.3678], ["Si", 0.3689, 0.136, 0.3602], ["Si", 0.1243, 0.8749, 0.3649], ["Si", 0.3729, 0.6225, 0.3638], ["Si", 0.6264, 0.3764, 0.3619], ["Si", 0.8783, 0.12, 0.3647], ["Si", 0.6229, 0.8715, 0.3611], ["Si", 0.8728, 0.6272, 0.3665], ["Si", 0.0013, 0.2513, 0.3244], ["Si", 0.2489, 0.9986, 0.3227], ["Si", 0.9971, 0.7515, 0.3239], ["Si", 0.248, 0.4962, 0.3237], ["Si", 0.5001, 0.255, 0.3212], ["Si", 0.7537, 0.9978, 0.3226], ["Si", 0.4952, 0.7474, 0.3221], ["Si", 0.7532, 0.5019, 0.323], ["Si", 0.125, 0.125, 0.2822], ["Si", 0.375, 0.375, 0.2822], ["Si", 0.125, 0.625, 0.2822], ["Si", 0.375, 0.875, 0.2822], ["Si", 0.625, 0.125, 0.2822], ["Si", 0.875, 0.375, 0.2822], ["Si", 0.625, 0.625, 0.2822], ["Si", 0.875, 0.875, 0.2822], ["Si", 0.0, 0.0, 0.2419], ["Si", 0.25, 0.25, 0.2419], ["Si", 0.0, 0.5, 0.2419], ["Si", 0.25, 0.75, 0.2419], ["Si", 0.5, 0.0, 0.2419], ["Si", 0.75, 0.25, 0.2419], ["Si", 0.5, 0.5, 0.2419], ["Si", 0.75, 0.75, 0.2419], ["Si", 0.125, 0.375, 0.2015], ["Si", 0.375, 0.125, 0.2015], ["Si", 0.125, 0.875, 0.2015], ["Si", 0.375, 0.625, 0.2015], ["Si", 0.625, 0.375, 0.2015], ["Si", 0.875, 0.125, 0.2015], ["Si", 0.625, 0.875, 0.2015], ["Si", 0.875, 0.625, 0.2015], ["Si", 0.0, 0.25, 0.1612], ["Si", 0.25, 0.0, 0.1612], ["Si", 0.0, 0.75, 0.1612], ["Si", 0.25, 0.5, 0.1612], ["Si", 0.5, 0.25, 0.1612], ["Si", 0.75, 0.0, 0.1612], ["Si", 0.5, 0.75, 0.1612], ["Si", 0.75, 0.5, 0.1612], ["Si", 0.125, 0.125, 0.1209], ["Si", 0.375, 0.375, 0.1209], ["Si", 0.125, 0.625, 0.1209], ["Si", 0.375, 0.875, 0.1209], ["Si", 0.625, 0.125, 0.1209], ["Si", 0.875, 0.375, 0.1209], ["Si", 0.625, 0.625, 0.1209], ["Si", 0.875, 0.875, 0.1209], ["Si", 0.9969, 0.002, 0.0803], ["Si", 0.2493, 0.2504, 0.0807], ["Si", 0.0018, 0.4991, 0.0797], ["Si", 0.2521, 0.749, 0.0797], ["Si", 0.5005, 0.9977, 0.0795], ["Si", 0.7526, 0.249, 0.079], ["Si", 0.5035, 0.4972, 0.082], ["Si", 0.7487, 0.7512, 0.0806], ["Si", 0.1297, 0.3779, 0.0384], ["Si", 0.3713, 0.1216, 0.0405], ["Si", 0.1233, 0.8764, 0.0409], ["Si", 0.381, 0.6186, 0.0413], ["Si", 0.6283, 0.3782, 0.0398], ["Si", 0.8732, 0.1228, 0.0365], ["Si", 0.628, 0.8758, 0.0378], ["Si", 0.8763, 0.6272, 0.0407], ["Si", 0.0254, 0.2312, 0.0004], ["Si", 0.2227, 0.02, 0.0002], ["Si", 0.9802, 0.7719, 0.0015], ["Si", 0.2829, 0.4769, 0.9989], ["Si", 0.4824, 0.2654, 0.0042], ["Si", 0.7706, 0.9747, 0.9946], ["Si", 0.5239, 0.7228, 0.0018], ["Si", 0.7361, 0.5241, 0.0], ["O", 0.0686, 0.4671, 0.7957], ["Ga", 0.1947, 0.8495, 0.7344], ["O", 0.2011, 0.3674, 0.584], ["O", 0.782, 0.3731, 0.5154], ["O", 0.3587, 0.4873, 0.7513], ["O", 0.6099, 0.5827, 0.6771], ["O", 0.5306, 0.5028, 0.5922], ["Nb", 0.3196, 0.8153, 0.9257], ["O", 0.1228, 0.6257, 0.4182], ["O", 0.9999, 0.251, 0.8785], ["O", 0.5966, 0.5507, 0.5109], ["O", 0.4146, 0.105, 0.813], ["O", 0.2027, 0.2525, 0.8068], ["O", 0.4853, 0.3296, 0.8125], ["O", 0.2702, 0.7379, 0.6999], ["O", 0.9555, 0.3763, 0.7299], ["O", 0.5382, 0.2003, 0.9663], ["Nb", 0.5488, 0.1296, 0.5417], ["O", 0.3631, 0.6606, 0.8954], ["Ga", 0.3798, 0.5034, 0.916], ["O", 0.4637, 0.4546, 0.442], ["Nb", 0.2266, 0.1341, 0.6846], ["Nb", 0.2185, 0.1928, 0.5904], ["O", 0.263, 0.5331, 0.9546], ["O", 0.5628, 0.0031, 0.5846], ["O", 0.3667, 0.1499, 0.7207], ["O", 0.0338, 0.4816, 0.5328], ["Ga", 0.7983, 0.221, 0.4894], ["O", 0.0917, 0.9888, 0.8385], ["Ga", 0.9029, 0.4858, 0.4978], ["O", 0.1, 0.4707, 0.6582], ["O", 0.3329, 0.9114, 0.7595], ["O", 0.691, 0.1151, 0.5133], ["O", 0.849, 0.6981, 0.9099], ["Nb", 0.4626, 0.7541, 0.8502], ["Ga", 0.256, 0.4385, 0.6377], ["O", 0.2519, 0.5776, 0.6025], ["O", 0.9585, 0.4719, 0.4482], ["Nb", 0.4244, 0.0505, 0.7616], ["O", 0.0161, 0.504, 0.9054], ["O", 0.9739, 0.3008, 0.9605], ["O", 0.2927, 0.2626, 0.4506], ["Nb", 0.712, 0.6144, 0.7251], ["O", 0.5627, 0.8287, 0.8126], ["O", 0.2977, 0.4672, 0.5116], ["O", 0.3703, 0.5574, 0.6643], ["Nb", 0.6888, 0.5751, 0.9117], ["O", 0.9937, 0.9762, 0.4521], ["O", 0.8791, 0.8724, 0.9857], ["Nb", 0.0163, 0.6303, 0.7878], ["O", 0.4759, 0.5878, 0.8247], ["O", 0.6478, 0.4864, 0.7584], ["O", 0.1564, 0.7986, 0.8971], ["O", 0.2872, 0.2771, 0.6491], ["Nb", 0.0736, 0.3025, 0.7703], ["O", 0.22, 0.9849, 0.4879], ["Ga", 0.2703, 0.702, 0.6441], ["O", 0.638, 0.634, 0.9828], ["O", 0.949, 0.7321, 0.583], ["Nb", 0.1145, 0.8191, 0.5742], ["O", 0.0276, 0.6955, 0.8422], ["Nb", 0.7989, 0.6795, 0.5663], ["O", 0.6746, 0.7112, 0.61], ["Nb", 0.1076, 0.1561, 0.8461], ["O", 0.2662, 0.9462, 0.96], ["O", 0.5343, 0.1628, 0.8859], ["O", 0.1716, 0.6975, 0.5412], ["Nb", 0.6434, 0.7064, 0.4918], ["O", 0.7732, 0.2798, 0.4409], ["O", 0.6337, 0.2676, 0.5762], ["Nb", 0.4093, 0.2281, 0.8578], ["O", 0.8622, 0.6132, 0.7687], ["O", 0.0168, 0.9339, 0.5429], ["O", 0.0443, 0.7072, 0.9626], ["O", 0.7702, 0.2435, 0.9152], ["Nb", 0.4103, 0.9563, 0.6059], ["O", 0.7797, 0.4668, 0.8811], ["Nb", 0.0108, 0.6704, 0.9077], ["O", 0.2713, 0.9117, 0.5739], ["O", 0.7143, 0.0139, 0.9523], ["O", 0.0852, 0.6039, 0.7314], ["O", 0.1408, 0.2344, 0.7212], ["O", 0.3805, 0.3661, 0.9894], ["O", 0.1472, 0.147, 0.5437], ["O", 0.7374, 0.7807, 0.4491], ["O", 0.1304, 0.1278, 0.4159], ["Ga", 0.3777, 0.6168, 0.7171], ["O", 0.4441, 0.9761, 0.4323], ["Ga", 0.6404, 0.1459, 0.9295], ["O", 0.3786, 0.1365, 0.5813], ["O", 0.7274, 0.7784, 0.7342], ["Ga", 0.5866, 0.8303, 0.7598], ["O", 0.5174, 0.6828, 0.7408], ["O", 0.9551, 0.1762, 0.4986], ["O", 0.2539, 0.1506, 0.8748], ["Nb", 0.9934, 0.5076, 0.6985], ["O", 0.8291, 0.6338, 0.5104], ["O", 0.5021, 0.3014, 0.5175], ["Nb", 0.059, 0.0425, 0.502], ["O", 0.3075, 0.7838, 0.8282], ["O", 0.2842, 0.7863, 0.4436], ["Ga", 0.148, 0.827, 0.8388], ["Nb", 0.5412, 0.6277, 0.629], ["O", 0.8415, 0.5834, 0.6871], ["O", 0.4186, 0.8901, 0.8901], ["Nb", 0.4935, 0.4747, 0.7859], ["Nb", 0.6385, 0.4144, 0.5507], ["O", 0.3622, 0.3734, 0.8819], ["O", 0.6205, 0.1223, 0.4112], ["O", 0.1249, 0.1264, 0.9857], ["O", 0.1042, 0.7899, 0.7767], ["O", 0.441, 0.767, 0.9642], ["O", 0.6918, 0.7924, 0.5374], ["O", 0.4518, 0.0288, 0.5108], ["O", 0.6159, 0.6199, 0.4189], ["O", 0.7919, 0.4811, 0.9568], ["O", 0.6092, 0.6982, 0.8833], ["O", 0.1629, 0.9875, 0.7046], ["Nb", 0.8957, 0.352, 0.9131], ["Nb", 0.1895, 0.516, 0.5488], ["O", 0.3673, 0.0193, 0.6526], ["O", 0.5767, 0.9917, 0.7465], ["O", 0.9798, 0.1979, 0.7973], ["O", 0.5478, 0.4885, 0.9232], ["O", 0.1392, 0.1079, 0.631], ["O", 0.4254, 0.7733, 0.6252], ["Nb", 0.3695, 0.9062, 0.4747], ["Ga", 0.3926, 0.3629, 0.4792], ["O", 0.7685, 0.5125, 0.5768], ["O", 0.1381, 0.7943, 0.6281], ["O", 0.4878, 0.7814, 0.4912]]}, "definitions": "The barrier for holes is the channel's valence edge less the insulator's, and that for electrons is the insulator's conduction edge less the channel's. By our own rule, the glass's valence edge passes over one filled level for every 20 anions, which in oxides usually puts it 0.2 to 0.7 eV under the highest, and with nitrogen can put it further. Its conduction edge passes over up to as many empty levels that are spread over fewer than ten atoms.", "run_times": ["r²SCAN and HSE06 on the channel's crystal in our DFT code (8 atoms): 26 s on 16 vCPUs (Intel Xeon).", "melt, quench and vibrations of the glass with PET-MAD, 6 runs (96 atoms): 2,056 to 3,158 s each on 4 vCPUs (AMD EPYC).", "r²SCAN relaxation of the glass in our DFT code, 6 runs (96 atoms): 209 to 588 s each on 16 vCPUs (AMD EPYC, Intel Xeon).", "levels of the glass in our DFT code, once with HSE06 and twice with dielectric-dependent PBE0, 6 runs (96 atoms): 271 to 577 s each on 16 vCPUs (AMD EPYC, Intel Xeon).", "melt and quench of the insulator on the channel with PET-MAD, 10 runs (219 atoms): 1,063 to 1,536 s each on 16 vCPUs (AMD EPYC).", "r²SCAN relaxation of the stack in our DFT code, 10 runs (219 atoms): 153 to 436 s each on 16 vCPUs (AMD EPYC, Intel Xeon)."]}